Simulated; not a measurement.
{"formula": "Cs3CeF7", "space_group": "Cm", "property": "relaxed structure and formation energy", "method": {"name": "r²SCAN", "program": "dft", "known_error": "On oxides and halides in our tests, it missed measured formation enthalpies by 0.07 eV per atom and volumes by 1% on average. Its competing phases and elements may have used any of our builds. Put on one zero, their energies agreed within 0.13 meV per atom in nine of ten, but about one magnetic run in fifty ended in another state."}, "notes": ["A learned potential took the relaxation's first steps, and DFT finished it. No distortion of lower symmetry was looked for, except any that an order of spins or orbitals brings, so the crystal may be unstable against one.", "The hull is built from a list of measured and predicted phases of these elements, in the same method. Most of those were relaxed by a learned potential and then loosely by DFT, which in a few left the potential's cell as it was.", "A label such as Cs1 counts that element's sites, in the structure's order.", "The formation energy is relative to bcc Cs, fcc Ce and F₂ molecules.", "Our list of phases has no other structure of this formula, so none was compared.", "The gap of a halide in r²SCAN is typically 25 to 35% too narrow, by our tests."], "structure": {"cell": {"a": 9.402, "b": 8.981, "c": 7.652, "beta": 124.15}, "sites": [["Cs", "2a", 0, 0, 0], ["Cs", "4b", 0.0014, 0.2617, 0.5033], ["Ce", "2a", 0.4557, 0, 0.9708], ["F", "2a", 0.1654, 0, 0.7668], ["F", "2a", 0.3701, 0, 0.19], ["F", "2a", 0.6251, 0, 0.8534], ["F", "4b", 0.1266, 0.3298, 0.2068], ["F", "4b", 0.3753, 0.2074, 0.7766]], "relaxed_in": "r²SCAN", "before_relaxation": {"source": "a guess, made by putting other elements into another crystal's structure, and relaxing or resizing it with learned potentials", "space_group": "Cm", "cell": {"a": 9.429, "b": 9.004, "c": 7.721, "beta": 125.17}, "sites": [["Cs", "2a", 0, 0, 0], ["Cs", "4b", 0.0011, 0.263, 0.5061], ["Ce", "2a", 0.4581, 0, 0.9763], ["F", "2a", 0.1652, 0, 0.7654], ["F", "2a", 0.3681, 0, 0.1889], ["F", "2a", 0.6285, 0, 0.8631], ["F", "4b", 0.1298, 0.3309, 0.2163], ["F", "4b", 0.3776, 0.2076, 0.782]]}}, "values": {"formation_energy_eV_per_atom": -3.498, "energy_above_hull_meV_per_atom": 0, "cohesive_energy_eV_per_atom": 4.6, "band_gap_eV": 3.34, "gap_is_direct": true, "least_direct_gap_eV": 3.34, "density_g_per_cm3": 4.17, "volume_Å3_per_atom": 24.3, "magnetic_order": "none", "dimensions_of_bonding": 3, "is_polar": true, "nearest_neighbours_Å": {"Ce–F": 2.22, "Cs–F": 2.91}, "neighbours": {"Cs1": "7 F at 2.92 to 3.25 Å", "Cs2": "7 F at 2.91 to 3.15 Å", "Ce": "7 F (2 at 2.22, 4 at 2.23 and 1 at 2.26 Å)", "F1, F2, F3, F4 and F5": "1 Ce at 2.22 to 2.26 Å and 3 Cs at 2.91 to 3.25 Å"}, "lowest_mixture_of_other_formulas": [{"formula": "Cs2CeF6", "space_group": "P-3m1", "share_of_atoms": 0.818, "formation_energy_eV_per_atom": -3.615, "structure_is_from": "Alexandria"}, {"formula": "CsF", "space_group": "Fm-3m", "share_of_atoms": 0.182, "formation_energy_eV_per_atom": -2.856, "structure_is_from": "the Materials Project"}], "energy_above_that_mixture_meV_per_atom": -21}, "notes_on_the_results": {"notes": ["The relaxed crystal is itself among the listed phases, one built by analogy with a form of Na₃CeF₇.", "No moments survive from a start with parallel spins.", "The band gap is direct, at a point near k = (0.27, 0.4, −0.22). The conduction bands are as low at the zone-boundary point k = (0, 1, 0), to within 0.01 eV. Here k is in the reciprocal axes of the conventional cell."]}, "run_times": {"relaxation_and_ground_state": ["The learned potential PET-MAD, first guess at the structure, which DFT may not use (11 atoms): 12 s on 4 vCPUs (AMD EPYC).", "r²SCAN single point, 2 runs (11 atoms): 15 s (36 k-points, spin-polarised) and 18 s (147 k-points) on 4 vCPUs (AMD EPYC).", "r²SCAN relaxation (11 atoms, 36 k-points, 5 steps): 15 s on 4 vCPUs (AMD EPYC).", "r²SCAN single point with band energies (11 atoms, 36 k-points, bands at 91 k-points): 15 s on 16 vCPUs (AMD EPYC).", "r²SCAN single point with band energies (11 atoms, 36 k-points, bands at 27 k-points): 12 s on 4 vCPUs (AMD EPYC).", "Together these used 8.8 vCPU-minutes."]}}